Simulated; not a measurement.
{"material": "LaSi on AlGaN₂(10-10)", "family": "contacts to nitride semiconductors", "design": {"semiconductor": "AlGaN2", "face": "(10-10)", "contact": "LaSi"}, "name": "LaSi on AlGaN₂(10-10)", "semiconductor": "AlGaN2", "semiconductor_face": "(10-10)", "contact": "LaSi", "contact_structure": "FeB type", "contact_space_group": "Pnma", "spin": "none, so any magnetic order is left out", "terminating_element": null, "segregated_element": null, "method": "Periodic cells of alternating semiconductor and contact, each with two interfaces and its own orientation of the contact, which takes the strain. The learned potential PET-MAD chose each cell's endings and arrangement. Our DFT code then relaxed all but the semiconductor's middle in r²SCAN (PAW, 480 eV). A barrier joins r²SCAN's Fermi level to the bulk's HSE06 band edges through the electrostatic potential in that middle, with spin–orbit coupling in the valence edge. It is the named face's, and the interface energy is the mean of that face's and the opposite one's. The interface energy is against the bulk semiconductor and the strained contact, whose strain energy is the learned potential's, at the chemical potentials given, which are in the middle of any range that is left free, and against the pure element for any added atoms. That with no reservoir has each cell at the potentials that favour it least, of those that the two crystals allow with the difference between the two mixed elements held as given. A relaxation has settled once its forces are under 0.12 eV/Å and the next step promises under 0.03 eV, or once they are under 0.35 eV/Å and two steps have gained under 0.03 eV.", "check_against_measurements": {"summary": "This method failed its comparison with measurements on such contacts. Against published electron barriers of 13 contacts on GaN and AlN, it was 1.16 eV off (root mean square), though studies of n-type and p-type layers differ by more than that among themselves. Within one study, the difference between two contacts was 1.00 eV off, which is worse than the 0.42 eV of predicting none. AlGaN₂, BN, most compounds and interface energies are unchecked. That comparison came before the search was made to favour stoichiometric faces, and a rerun of most of its cases was still worse than predicting none. The calculated gaps of GaN and AlN are 3.15 and 5.61 eV, against a measured 3.43 (Liu et al., MRS Proceedings) and 6.02 (Physical Review B 82, 075208, 2010). So these values are this method's, and aren't known to be a real contact's.", "properties": {}}, "notes": ["with one cell, the barrier is that of the arrangement found, and another search could give a different one", "this face is nonpolar, but the ordered crystal's two sides differ, so the barrier is one side's, and is rough, as the potential's slope in the semiconductor's middle is followed in a straight line to the face", "every interface is clean and at 0 K; the search lets the outer 3 to 4 Å of each crystal mix, which for a reactive metal can take up most or all of the contact, as that may be only 11 Å thick", "the search is short and can miss the lowest arrangement, and the barriers have no image lowering or band bending", "the k-mesh is shifted to leave out the zone's centre, so states at a band's very edge aren't sampled; a negative barrier means that the Fermi level lies in the band, and its size is rough", "VASP supplied the band edges' small steps from the k-mesh to the true extrema, and the spin–orbit shift", "the two mixed elements' chemical potentials differ as the energies of formation of AlN and GaN do, or as nearly as the contact allows", "in choosing the cells, any more or less N than a stoichiometric face has was priced at whichever end of the semiconductor's range of chemical potentials favours it least", "AlGaN₂ is an ordered crystal, which stands for the alloy with equal parts"], "electron_barrier_eV": 1.88, "hole_barrier_eV": 2.3, "hse06_band_gap_eV": 4.18, "interface_energy_J_per_m2": 0.59, "interface_energy_with_no_reservoir_J_per_m2": 1.34, "values_are": "means over the cells", "cells_without_a_result": 0, "barrier_standard_error_eV": 0.27, "barrier_standard_error_is": "from the 0.27 eV by which such a contact's cells usually scatter", "chemical_potentials_against_the_elements_eV": {"Al": -2.6, "Ga": -0.65, "N": -0.65, "La": -0.8, "Si": -0.8}, "cells": [{"contact_face": "(100)", "contact_strains_percent": [6.1, -6.9], "area_angstrom2": 48.1, "formula": "Al27Ga28La20N57Si16", "electron_barrier_eV": 1.88, "hole_barrier_eV": 2.3, "interface_energy_J_per_m2": 0.59, "rough_electron_barrier_at_the_opposite_face_eV": 1.74, "k_mesh": [4, 4, 1], "largest_force_eV_per_angstrom": 0.08, "relaxation_settled": true, "thickest_mixed_layer_angstrom": 0.0, "contact_atoms": 36, "contact_atoms_over_3.6_angstrom_from_the_semiconductors": 27, "structure_from_the_learned_potential": {"lattice_angstrom": [[3.145, 5.098, 0.0], [-6.291, 5.098, 0.0], [2.258, -3.806, 44.851]], "species": ["Si", "Si", "Si", "Si", "La", "La", "La", "N", "La", "N", "Ga", "N", "Ga", "Al", "N", "Al", "N", "Al", "N", "N", "N", "N", "Ga", "Ga", "Ga", "Al", "Al", "Al", "N", "N", "N", "N", "N", "N", "Ga", "Ga", "Ga", "Al", "N", "Al", "N", "Al", "N", "Ga", "N", "Ga", "N", "Ga", "N", "Al", "N", "Al", "N", "Al", "N", "Ga", "N", "Ga", "N", "Ga", "N", "Al", "N", "Al", "N", "Al", "N", "Ga", "N", "Ga", "N", "Ga", "N", "Al", "N", "Al", "N", "Al", "N", "Ga", "N", "Ga", "N", "Ga", "N", "Al", "N", "Al", "N", "Al", "N", "Ga", "N", "Ga", "N", "Ga", "N", "Al", "Al", "Al", "N", "N", "N", "N", "N", "Ga", "Ga", "N", "Ga", "Al", "Al", "N", "N", "Al", "N", "N", "Ga", "N", "Ga", "N", "La", "La", "La", "La", "Si", "Si", "Si", "Si", "La", "La", "La", "La", "Si", "Si", "Si", "Si", "La", "La", "La", "La", "Si", "Si", "Si", "Si", "La", "La", "La", "La"], "cartesian_positions_angstrom": [[-0.827, 6.915, -17.197], [-4.001, 8.859, -17.153], [-3.11, 6.717, -16.709], [0.05, 3.373, -16.435], [1.51, 6.048, -15.217], [-4.789, 4.373, -14.979], [-1.637, 5.136, -14.52], [0.003, 0.396, -13.451], [0.999, 2.561, -13.403], [0.116, 5.616, -13.164], [0.097, 7.626, -13.153], [-3.392, 5.764, -13.097], [-2.448, 7.449, -12.942], [-3.172, 10.2, -11.514], [-3.172, 8.292, -11.376], [0.018, 5.092, -11.357], [0.033, 3.203, -11.355], [-3.208, 5.094, -11.342], [-3.131, 3.2, -11.321], [1.598, 5.668, -10.481], [-1.589, 5.676, -10.469], [-4.778, 5.662, -10.458], [-1.528, 2.529, -10.458], [-1.549, 7.636, -10.37], [-4.729, 7.62, -10.371], [1.586, 5.112, -8.644], [-1.576, 5.091, -8.632], [-4.742, 5.104, -8.624], [-1.57, 3.2, -8.638], [1.584, 3.213, -8.605], [-1.576, 8.31, -8.603], [0.001, 5.674, -7.739], [-3.152, 5.673, -7.733], [-0.006, 0.587, -7.714], [0.012, 7.638, -7.712], [-0.004, 2.55, -7.706], [-3.144, 7.633, -7.694], [-3.146, 5.104, -5.9], [-3.144, 3.21, -5.906], [-0.001, 0.01, -5.895], [-3.145, 8.31, -5.898], [0.002, 5.109, -5.904], [-0.0, 3.215, -5.903], [-1.573, 7.647, -4.994], [-1.573, 5.681, -4.994], [1.573, 2.55, -4.994], [-4.718, 5.681, -4.994], [-1.573, 2.55, -4.994], [1.573, 5.681, -4.994], [-1.573, 5.109, -3.178], [-1.573, 3.217, -3.178], [-4.718, 5.109, -3.178], [-1.573, 8.314, -3.178], [1.573, 5.109, -3.178], [1.573, 3.217, -3.178], [-3.145, 2.55, -2.27], [0.0, 5.681, -2.27], [-3.145, 7.647, -2.27], [-3.145, 5.681, -2.27], [0.0, 2.55, -2.27], [0.0, 0.584, -2.27], [0.0, 5.109, -0.454], [0.0, 3.217, -0.454], [-3.145, 5.109, -0.454], [-3.145, 3.217, -0.454], [0.0, 0.012, -0.454], [-3.145, 8.314, -0.454], [-1.573, 2.55, 0.454], [1.573, 5.681, 0.454], [-1.573, 7.647, 0.454], [-1.573, 5.681, 0.454], [1.573, 2.55, 0.454], [-4.718, 5.681, 0.454], [1.573, 5.109, 2.27], [1.573, 3.217, 2.27], [-1.573, 5.109, 2.27], [-1.573, 3.217, 2.27], [-4.718, 5.109, 2.27], [-1.573, 8.314, 2.27], [0.0, 2.55, 3.178], [0.0, 0.584, 3.178], [-3.145, 2.55, 3.178], [0.0, 5.681, 3.178], [-3.145, 7.647, 3.178], [-3.145, 5.681, 3.178], [0.0, 0.012, 4.994], [-3.145, 8.314, 4.994], [0.0, 5.109, 4.994], [0.0, 3.217, 4.994], [-3.145, 5.109, 4.994], [-3.145, 3.217, 4.994], [1.573, 2.548, 5.89], [-4.714, 5.681, 5.912], [-1.576, 2.554, 5.897], [1.574, 5.689, 5.896], [-1.57, 7.654, 5.902], [-1.579, 5.688, 5.902], [1.578, 5.11, 7.689], [-1.588, 5.114, 7.7], [-4.703, 5.109, 7.722], [1.574, 3.215, 7.715], [-1.583, 3.219, 7.73], [-1.568, 8.314, 7.738], [-0.008, 5.704, 8.57], [0.006, 0.592, 8.607], [-0.006, 2.547, 8.591], [-3.137, 7.636, 8.618], [-3.137, 5.676, 8.671], [-0.007, 7.676, 8.678], [-0.034, 5.129, 10.314], [-3.17, 10.192, 10.389], [-3.221, 8.316, 10.422], [-0.0, 3.224, 10.46], [-3.092, 5.076, 10.503], [-3.128, 3.207, 10.511], [1.577, 5.69, 11.262], [-4.737, 7.561, 11.241], [-4.746, 5.615, 11.406], [-1.562, 2.572, 11.455], [-1.499, 5.526, 11.485], [-1.705, 7.8, 12.115], [0.388, 4.972, 13.14], [0.454, 1.005, 13.75], [-2.462, 4.179, 14.145], [-3.965, 8.27, 14.641], [-0.876, 6.705, 15.26], [-1.883, 8.851, 15.661], [-1.727, 1.662, 15.801], [-3.393, 6.319, 16.941], [-0.003, 3.992, 16.897], [-0.244, 7.79, 18.132], [2.919, 5.234, 18.069], [-1.678, 5.103, 19.309], [1.474, 2.594, 19.294], [-4.039, 5.283, 19.891], [-0.872, 2.748, 19.866], [-2.389, 7.777, 21.123], [0.768, 5.226, 21.105], [-2.392, 3.95, 22.269], [-5.516, 6.511, 22.277], [-0.911, 6.559, 23.506], [2.29, 4.009, 23.512], [-1.669, 8.974, 24.099], [1.459, 6.374, 24.039], [-3.36, 6.496, 25.415], [-0.221, 3.943, 25.209], [-0.176, 7.612, 26.422], [3.101, 5.32, 26.479]]}, "structure_relaxed_in_r2scan": {"lattice_angstrom": [[3.145, 5.098, 0.0], [-6.291, 5.098, 0.0], [2.195, -3.858, 45.091]], "species": ["Si", "Si", "Si", "Si", "La", "La", "La", "N", "La", "N", "Ga", "N", "Ga", "Al", "N", "Al", "N", "Al", "N", "N", "N", "N", "Ga", "Ga", "Ga", "Al", "Al", "Al", "N", "N", "N", "N", "N", "N", "Ga", "Ga", "Ga", "Al", "N", "Al", "N", "Al", "N", "Ga", "N", "Ga", "N", "Ga", "N", "Al", "N", "Al", "N", "Al", "N", "Ga", "N", "Ga", "N", "Ga", "N", "Al", "N", "Al", "N", "Al", "N", "Ga", "N", "Ga", "N", "Ga", "N", "Al", "N", "Al", "N", "Al", "N", "Ga", "N", "Ga", "N", "Ga", "N", "Al", "N", "Al", "N", "Al", "N", "Ga", "N", "Ga", "N", "Ga", "N", "Al", "Al", "Al", "N", "N", "N", "N", "N", "Ga", "Ga", "N", "Ga", "Al", "Al", "N", "N", "Al", "N", "N", "Ga", "N", "Ga", "N", "La", "La", "La", "La", "Si", "Si", "Si", "Si", "La", "La", "La", "La", "Si", "Si", "Si", "Si", "La", "La", "La", "La", "Si", "Si", "Si", "Si", "La", "La", "La", "La"], "cartesian_positions_angstrom": [[-0.759, 7.062, -17.191], [-3.97, 8.91, -17.205], [-3.065, 6.78, -16.775], [0.124, 3.3, -16.434], [1.5, 6.042, -15.198], [-4.802, 4.425, -15.034], [-1.661, 5.157, -14.59], [-0.004, 0.406, -13.418], [0.98, 2.557, -13.421], [0.051, 5.666, -13.159], [0.159, 7.668, -13.136], [-3.349, 5.788, -13.08], [-2.419, 7.469, -12.964], [-3.174, 10.196, -11.512], [-3.152, 8.288, -11.363], [0.0, 5.106, -11.367], [0.041, 3.216, -11.34], [-3.208, 5.106, -11.346], [-3.139, 3.21, -11.292], [1.59, 5.673, -10.476], [-1.595, 5.683, -10.447], [-4.78, 5.67, -10.446], [-1.523, 2.534, -10.462], [-1.556, 7.638, -10.368], [-4.718, 7.627, -10.38], [1.581, 5.114, -8.653], [-1.579, 5.093, -8.636], [-4.744, 5.108, -8.63], [-1.568, 3.201, -8.626], [1.584, 3.215, -8.596], [-1.578, 8.313, -8.588], [-0.0, 5.677, -7.731], [-3.155, 5.675, -7.724], [-0.009, 0.589, -7.711], [0.011, 7.638, -7.714], [-0.003, 2.55, -7.709], [-3.146, 7.635, -7.693], [-3.147, 5.104, -5.905], [-3.144, 3.209, -5.9], [-0.002, 0.011, -5.901], [-3.145, 8.311, -5.89], [0.001, 5.108, -5.908], [0.0, 3.214, -5.896], [-1.573, 7.647, -4.994], [-1.573, 5.681, -4.994], [1.573, 2.55, -4.994], [-4.718, 5.681, -4.994], [-1.573, 2.55, -4.994], [1.573, 5.681, -4.994], [-1.573, 5.109, -3.178], [-1.573, 3.217, -3.178], [-4.718, 5.109, -3.178], [-1.573, 8.314, -3.178], [1.573, 5.109, -3.178], [1.573, 3.217, -3.178], [-3.145, 2.55, -2.27], [0.0, 5.681, -2.27], [-3.145, 7.647, -2.27], [-3.145, 5.681, -2.27], [0.0, 2.55, -2.27], [0.0, 0.584, -2.27], [0.0, 5.109, -0.454], [0.0, 3.217, -0.454], [-3.145, 5.109, -0.454], [-3.145, 3.217, -0.454], [0.0, 0.012, -0.454], [-3.145, 8.314, -0.454], [-1.573, 2.55, 0.454], [1.573, 5.681, 0.454], [-1.573, 7.647, 0.454], [-1.573, 5.681, 0.454], [1.573, 2.55, 0.454], [-4.718, 5.681, 0.454], [1.573, 5.109, 2.27], [1.573, 3.217, 2.27], [-1.573, 5.109, 2.27], [-1.573, 3.217, 2.27], [-4.718, 5.109, 2.27], [-1.573, 8.314, 2.27], [0.0, 2.55, 3.178], [0.0, 0.584, 3.178], [-3.145, 2.55, 3.178], [0.0, 5.681, 3.178], [-3.145, 7.647, 3.178], [-3.145, 5.681, 3.178], [0.0, 0.012, 4.994], [-3.145, 8.314, 4.994], [0.0, 5.109, 4.994], [0.0, 3.217, 4.994], [-3.145, 5.109, 4.994], [-3.145, 3.217, 4.994], [1.572, 2.549, 5.899], [-4.714, 5.685, 5.899], [-1.575, 2.554, 5.905], [1.574, 5.69, 5.885], [-1.57, 7.653, 5.908], [-1.577, 5.69, 5.889], [1.576, 5.112, 7.69], [-1.587, 5.114, 7.698], [-4.706, 5.112, 7.72], [1.572, 3.216, 7.71], [-1.577, 3.22, 7.72], [-1.568, 8.319, 7.724], [-0.009, 5.712, 8.554], [0.003, 0.597, 8.585], [-0.006, 2.552, 8.616], [-3.134, 7.636, 8.62], [-3.135, 5.681, 8.643], [-0.004, 7.682, 8.679], [-0.034, 5.148, 10.314], [-3.175, 10.196, 10.381], [-3.207, 8.312, 10.408], [0.005, 3.24, 10.456], [-3.098, 5.097, 10.493], [-3.12, 3.223, 10.482], [1.575, 5.7, 11.245], [-4.724, 7.575, 11.261], [-4.754, 5.617, 11.358], [-1.566, 2.592, 11.476], [-1.507, 5.558, 11.464], [-1.687, 7.839, 12.119], [0.367, 4.938, 13.119], [0.416, 0.994, 13.717], [-2.507, 4.158, 14.116], [-3.979, 8.162, 14.595], [-0.869, 6.674, 15.313], [-1.93, 8.846, 15.61], [-1.722, 1.705, 15.794], [-3.423, 6.236, 16.939], [0.007, 3.969, 16.928], [-0.274, 7.778, 18.181], [2.879, 5.22, 18.084], [-1.667, 5.13, 19.37], [1.501, 2.61, 19.324], [-4.054, 5.221, 19.941], [-0.874, 2.694, 19.895], [-2.376, 7.801, 21.246], [0.81, 5.207, 21.187], [-2.39, 3.944, 22.328], [-5.454, 6.537, 22.373], [-0.898, 6.431, 23.602], [2.305, 4.004, 23.675], [-1.635, 9.13, 24.23], [1.477, 6.406, 24.161], [-3.366, 6.525, 25.557], [-0.251, 3.922, 25.363], [-0.215, 7.558, 26.552], [3.116, 5.309, 26.618]]}}], "notes_on_the_results": {"notes": ["the search could add or remove atoms at the chemical potentials given, as if from a reservoir, and the interface energy includes what that gained; had the two crystals been their only source, with pure elements left over or the alloy's proportions shifted, the same cells would give 1.34 J/m², or less if those elements reacted in turn"]}, "run_times": ["structure search with the learned potential PET-MAD (148 atoms): 628 s on 16 vCPUs (AMD EPYC).", "r²SCAN relaxation in our DFT code (148 atoms): 168 s on 16 vCPUs (AMD EPYC).", "r²SCAN single point in our DFT code (148 atoms): 497 s on 16 vCPUs (AMD EPYC)."]}